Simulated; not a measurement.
{"formula": "Zn3BeSe4", "space_group": "P-43m", "property": "point defect", "of": {"defect": "Al on Be's site"}, "method": {"name": "HSE06 supercell at one k-point, with the atoms held where r²SCAN left them after a search in PBEsol, and corrected for its size", "program": "VASP 6.6.1, with our DFT code for the band gap and the permittivities, and pydefect 0.10.1 for the correction"}, "notes": ["Charges from +1 to −1 were calculated, in a supercell of 48 atoms whose images lie 9.6 Å apart. There, at one mean-value k-point, away from Γ, VASP relaxed eleven defect structures with PBEsol, and then, with r²SCAN, the best at each charge that the defect held. A relaxation stops, often at its first step in the second functional, once it is predicted to gain under 4 meV more in the first or 8 meV in the second, and that gain is counted. One that runs out of steps may have up to 50 meV left. The size correction (after Kumagai and Oba) uses a static permittivity of 9.0.", "Only the nearest neighbours are listed, so longer bonds may be left out.", "The remaining notes are on the crystal's structure and ground state.", "The gap in r²SCAN is typically 20 to 30% too narrow, by our tests."], "caution": "Some of these results are doubtful; see the notes after them.", "values": {"host_band_gap_eV": 2.99, "stable_charges": [1, 0], "transition_levels": [{"charges": "+1/0", "above_valence_band_eV": 2.96, "below_conduction_band_eV": 0.03, "kind": "shallow donor"}]}, "structure": {"cell": {"a": 5.54}, "sites": [["Zn", "3c", 0, 0.5, 0.5], ["Be", "1a", 0, 0, 0], ["Se", "4e", 0.2367, 0.2367, 0.2367]], "relaxed_in": "r²SCAN", "starting_structure": "a calculated one, made by putting other elements into a structure from the Materials Project or the Crystallography Open Database and relaxing it with the learned potential PET-OMat"}, "ground_state": {"method": "r²SCAN", "program": "our DFT code", "energy_above_hull_meV_per_atom": 17, "magnetic_order": "none"}, "notes_on_the_results": {"notes": ["VASP then ran HSE06 on three of the defect's structures and on the perfect cell, with the atoms held. Those are the states that were stable in r²SCAN or might become so, and the hybrid hasn't tested any other charge. The valence-band top is the perfect cell's highest level, moved by r²SCAN's step from its k-point to the true top, and the gap of 3.0 eV is HSE06's by our DFT code.", "As the Fermi level rises through the gap, the defect's charge goes from +1 to 0. (+1/0) is shallow: no deeper state of its electron was found, and a hydrogen-like model with a calculated band mass of 0.17 free-electron masses binds it by roughly 0.028 eV. No negative state was found to be stable in the gap (though the crossing (+1/−1) lies only 0.22 eV inside the conduction band).", "Counting from the valence-band top, the study from r²SCAN's energies, in the same gap, has (+1/0) shallow, about 0.028 eV from the conduction-band bottom by a hydrogen-like model.", "At a charge of +1, it has 4 Se at 2.39 Å, where Be had 4 Se at 2.27 Å.", "A shallow level's depth isn't the hybrid's own, since the model takes its mass and permittivity from the study in r²SCAN. HSE06 often makes so wide a gap too narrow, by a few tenths of an eV or, in the widest, by over 2 eV, so levels may lie further from one edge or both than is given, and one just inside the true gap may be missed."], "on_the_method": {"known_error": "Twenty donors' levels were 0.13 eV from measured ones on average, but the eight deeper than 0.1 eV were 0.3 off and the worst 1.2."}}, "run_times": {"this_property": ["Our DFT code, r²SCAN single point (8 atoms, 54 k-points): 6 s on 4 vCPUs (AMD EPYC).", "Our DFT code, HSE06 single point (8 atoms, 54 k-points): 13 s on 16 vCPUs (AMD EPYC).", "Our DFT code, r²SCAN single point with band energies (8 atoms, 108 k-points, bands at 4 k-points): 8 s on 4 vCPUs (AMD EPYC).", "Our DFT code, r²SCAN DFPT Γ-point phonons, permittivity and Born charges with their ground state (8 atoms, 5×5×5 k-mesh, further k-points of its own for the field's response): 22 s on 16 vCPUs (AMD EPYC).", "pydefect, finite-size charge corrections, 15 runs: 1 to 5 s each on 4 vCPUs (AMD EPYC), summing to 48 s.", "Its runs, timed or not, include those on the perfect crystal, and the semilocal search for the defect's structures."]}}